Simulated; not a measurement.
{"formula": "ZnGeO3", "space_group": "R-3", "property": "phonon-limited carrier mobility", "of": {"carriers": "electrons"}, "method": {"name": "Iterated Boltzmann equation with all phonons and electron–phonon matrix elements in PBEsol at the structure given, dipoles and quadrupoles included, on bands that our own script fitted to HSE06's, without spin–orbit coupling", "program": "ABINIT 10.8.3, and our DFT code for HSE06's bands", "known_error": "It leaves out defects, dopants, polarons and two-phonon scattering, and in our tests ten mobilities of crystals without oxygen came out 0.7 to 3.2 times those measured, and those of KTaO₃'s and anatase's electrons, which lie in bands of d states, five and eight times."}, "notes": ["The conductivity mass is the harmonic mean over three axes.", "Values without an axis are means over directions.", "The acoustic phonons' share is that of the resistivity's mean over directions, on the coarser mesh of wavevectors.", "The remaining notes are on the crystal's structure and ground state.", "The gap in r²SCAN is typically 20 to 30% too narrow, by our tests."], "caution": "Some of these results are doubtful; see the notes after them.", "values": {"drift_mobility_300K_cm2_per_V_s": 260, "drift_mobility_by_axis_300K_cm2_per_V_s": {"a": 290, "c": 210}, "weighted_mobility_300K_cm2_per_V_s": 36, "diffusion_coefficient_300K_cm2_per_s": 6.7, "momentum_relaxation_time_300K_fs": 41, "acoustic_branches_share_of_resistance_to_nearest_5_percent": 0, "conductivity_mass_300K_in_electron_masses": 0.28, "conductivity_mass_by_axis_300K_in_electron_masses": {"a": 0.27, "c": 0.28}, "density_of_states_mass_of_all_valleys_300K_in_electron_masses": 0.27, "effective_density_of_states_300K_1e19_per_cm3": 0.35, "modelled_seebeck_coefficient_at_1e18_per_cm3_300K_microvolt_per_K": -280, "modelled_highest_power_factor_300K_microwatt_per_cm_K2": 3.9, "electronic_permittivity": 3.9, "static_permittivity": 15.1, "highest_phonon_energy_meV": 88}, "structure": {"cell": {"a": 4.966, "c": 13.853}, "sites": [["Zn", "6c", 0, 0, 0.1326], ["Ge", "6c", 0, 0, 0.3437], ["O", "18f", 0.015, 0.3766, 0.9237]], "relaxed_in": "r²SCAN", "starting_structure": "a calculated one from the Materials Project"}, "ground_state": {"method": "r²SCAN", "program": "our DFT code", "energy_above_hull_meV_per_atom": 16, "magnetic_order": "none"}, "notes_on_the_results": {"notes": ["The electrons lie in one valley at Γ.", "The permittivities are PBEsol's, with its gap widened by 1.92 eV, as much as HSE06 widens it between PBEsol's edges. 1/ε∞ − 1/ε₀, together with the polar phonons' energy, sets how strongly those of long wavelength scatter. At shorter wavelengths the scattering keeps more of PBEsol's own screening.", "The Seebeck coefficient and the power factor are from a model with these carriers alone, in which the conductivity is a power of the energy, fitted to the Boltzmann equation's solution. The power factor is the highest within the doping that the model covers, at about 4 × 10¹⁸ per cm³. The model leaves out scattering by dopants, screening by their carriers, and phonon drag. In our tests on 19 samples of seven crystals, within the doping that it covers, it gave 0.3 to 1.4 times the measured Seebeck coefficients, and typically 0.8 times. It gave 1.2 to 6 times four measured power factors. Whether a crystal with so wide a gap can be doped that far isn't calculated. With a third as many wavevectors the power factor is 10% higher.", "With PBEsol's own bands (conductivity mass 0.25 mₑ) and electronic permittivity (4.5), the mobility would be about 1.3 times as high. With a third as many wavevectors for the carriers, the mobility is 7% higher. That is for the mean. The coarser mesh gives 310 in the basal plane and 210 along c.", "The remaining notes are on the crystal's structure and ground state.", "Learned potentials relaxed some other structures of this formula and put them higher, and DFT didn't calculate them, so one may still be lower."]}, "run_times": {"this_property": ["ABINIT, PBEsol search for band valleys with its ground state (10 atoms): 13 min on 32 vCPUs (AMD EPYC).", "ABINIT, PBEsol DFPT electron–phonon coupling with its ground state and iterative Boltzmann mobilities (10 atoms, 4×4×4 q-mesh, k-meshes up to 60×60×60 near the band edge): 6.0 h on 60 vCPUs (AMD EPYC)."]}}